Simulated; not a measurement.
{"formula": "PbCuAsS3", "space_group": "Pmn2_1", "property": "the electronic and static permittivities, Born charges and optical vibrations at Γ", "method": {"name": "the dielectric response, starting from the crystal as relaxed in BLYP", "program": "our DFT code", "run_in": "BLYP", "as_run": ["Our DFT code calculated the response to a field and the vibrations at Γ by perturbation theory in BLYP, for the relaxed crystal."], "by_quantity": ["birefringence: BLYP, of the electrons alone, at long wavelengths; in size", "refractive index: BLYP, of the electrons alone, at long wavelengths"], "in_general": "Perturbation theory gives the electronic permittivity and, except in most magnets, the Born charges. Where it can't take the ground state's functional, another stands in. Harmonic vibrations give the ions' part. Against measurements, r²SCAN's electronic permittivity was typically 5% off (HSE06's 2%), at worst 31% high or 66% low, and the top frequency 3%. Across 120 crystals, r²SCAN's static permittivity was typically 4% off below 20, and 21% above. Our DFT code gives the electrons' response and force constants. A repeat uses VASP. Our own scripts take slopes where runs give only forces or Berry phases, impose symmetry and sum rules, find the modes, and apply Gonze and Lee's formulas."}, "notes": ["Our DFT code calculated the response to a field and the vibrations at Γ by perturbation theory in BLYP, for the relaxed crystal."], "caution": "Some of these results are doubtful; see the notes after them.", "values": {"electronic_permittivity": 8.02, "static_permittivity": 15.3, "refractive_index": 2.831, "birefringence": 0.152, "lowest_optical_vibration_at_Γ_in_cm⁻¹": 27, "highest_vibration_at_Γ_without_the_longitudinal_shift_in_cm⁻¹": 338, "highest_vibration_at_Γ_with_the_longitudinal_shift_in_cm⁻¹": 338}, "structure": {"cell": {"a": 7.836, "b": 8.655, "c": 9.537}, "sites": [["Pb", "2a", 0, 0.0218, 0], ["Pb", "2a", 0, 0.416, 0.3163], ["Cu", "4b", 0.235, 0.2306, 0.7207], ["As", "2a", 0, -0.0054, 0.4622], ["As", "2a", 0, 0.5708, 0.8748], ["S", "2a", 0, 0.237, 0.571], ["S", "2a", 0, 0.7104, 0.0902], ["S", "4b", 0.2243, 0.0269, 0.3045], ["S", "4b", 0.2249, 0.4002, 0.915]], "relaxed_in": "BLYP", "starting_structure": "a measured one from the Crystallography Open Database"}, "notes_on_the_results": {"notes": ["Electronic permittivity ε∞, with the ions held: 8.47 along a, 7.97 along b and 7.61 along c, with a mean of 8.02. Well below the gap and above the vibrations, the mean gives a refractive index of 2.831, and the birefringence is 0.152. In BLYP, whose gaps are usually too narrow, the least direct gap is only 0.79 eV, and spin–orbit coupling is left out, so the index and the figures that follow from it may be far off.", "Born charges in e, as means over directions, with their range over an element's sites: Pb +2.79 to +3.41, Cu +0.68, As +1.72 to +1.80, S −2.10 to −1.50.", "Static permittivity, with the ions free and the cell held: 17.8 along a, 14.8 along b and 13.3 along c, with a mean of 15.3. Of the 7.29 that the ions add to the mean, 1.83 comes from the vibration at 123 cm⁻¹ (kinetic energy 87% S) and 0.59 from that at 167 cm⁻¹ (79% S and 12% Cu). The lowest vibration that adds 0.1 or more is at 27 cm⁻¹ (60% Pb, 19% S and 16% As), and adds 0.22. The polar vibrations' mean frequency, weighted by what each adds and taken over inverse squares, is 76 cm⁻¹.", "Optical vibrations at Γ, without the longitudinal shift, run from 27 to 338 cm⁻¹, and number 69. The lowest one's kinetic energy is 60% Pb, 19% S and 16% As, and the highest one's 74% S and 26% As. With the field that a long polar wave brings, the highest frequency in any direction is 338 cm⁻¹."], "on_the_method": {"caveats": ["In BLYP, whose gaps are usually too narrow, the least direct gap is only 0.79 eV, and spin–orbit coupling is left out, so the index and the figures that follow from it may be far off."]}}, "run_times": {"this_calculation": ["Our DFT code, BLYP DFPT Γ-point phonons, permittivity and Born charges with their ground state (24 atoms, 72 k-points, 288-point k-mesh for the field's response in a reduced basis): 1.7 h on 16 vCPUs (Intel Xeon)."]}}